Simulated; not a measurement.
{"formula": "FeScO2Cl2", "space_group": "Pmm2", "property": "effective masses", "method": {"name": "r²SCAN+U+rVV10 without spin–orbit coupling or phonons, as the bare bands' conductivity masses, averaged over each edge's carriers at 300 K", "program": "The DFT code and BoltzTraP2 26.3.1"}, "notes": ["The layers lie in the ab plane.", "A carrier's mass is the harmonic mean over directions.", "The distance to the next band is the least at one k-point, among the states within 0.1 eV of the edge.", "The moments are held in their order, which a real crystal may have lost at 300 K. Another order, even of nearly the same energy, can halve or double a heavy mass.", "Values are capped at 50 mₑ. A heavier mass is only rough, and the interpolation's noise can make it far too light.", "The magnetic cell is 4 times as large as the crystal's primitive cell. That folds the bands, so the next band can be the same one, brought from another wavevector.", "These masses can depend strongly on the U, and with the same U two codes differed by a quarter in one of our tests. Real carriers in such a crystal may hop as small polarons, which are left out.", "The remaining notes are on the crystal's structure and ground state.", "In our tests on oxides, the gap in r²SCAN with a U missed measured ones by 0.5 eV on average, and was about as often too wide as too narrow.", "r²SCAN+U+rVV10 can choose the wrong magnetic order, or give one to a crystal that really has none."], "caution": "Some of these results are doubtful; see the notes after them.", "values": {"electron_mass_mₑ": "over 50", "electron_masses_by_direction_mₑ": {"along a": 22, "along b": "over 50", "along c": "over 50"}, "electron_mass_within_layers_mₑ": 34, "electron_density_of_states_mass_mₑ": 17, "effective_density_of_conduction_states_at_300_K_per_cm3": 1.7e+21, "distance_to_the_next_conduction_band_of_its_spin_eV": 0.07, "hole_mass_mₑ": 4.3, "hole_masses_by_direction_mₑ": {"along a": 3.0, "along c": 3.5, "along b": 14}, "hole_mass_within_layers_mₑ": 4.9, "hole_density_of_states_mass_mₑ": 4.8, "effective_density_of_valence_states_at_300_K_per_cm3": 2.6e+20, "distance_to_the_next_valence_band_of_its_spin_eV": 0.1}, "structure": {"cell": {"a": 3.381, "b": 3.876, "c": 7.979}, "sites": [["Fe", "1a", 0, 0, 0], ["Sc", "1d", 0.5, 0.5, 0.2306], ["O", "1b", 0, 0.5, 0.0675], ["O", "1c", 0.5, 0, 0.1538], ["Cl", "1b", 0, 0.5, 0.4594], ["Cl", "1c", 0.5, 0, 0.7878]], "relaxed_in": "r²SCAN+U+rVV10 (U = 2.5 eV on Fe)", "starting_structure": "a calculated one from the Open Quantum Materials Database"}, "ground_state": {"method": "r²SCAN+U+rVV10", "program": "dft", "energy_above_hull_meV_per_atom": 29, "magnetic_order": "antiferromagnetic"}, "notes_on_the_results": {"notes": ["Electrons: 21.7 mₑ along a, 76 along b and 1900 along c, with a harmonic mean of 50. Within the layers the mass runs from 21.7 mₑ along a to 76 along b, with a harmonic mean of 33.8, or 30.3 with the heavier counted as 50. Their density-of-states mass, with all bands and valleys, is 16.6 mₑ. At the edge's own wavevector, the next band of its spin lies 0.12 eV higher. Among the states within 0.1 eV of the edge, that vertical distance falls to about 0.07 eV."], "on_the_method": {"known_error": "We have no test on magnets or on bands as narrow as its electrons' and holes', whose masses depend strongly on the functional and the U, and whose real carriers often hop as small polarons."}}, "run_times": {"this_property": ["r²SCAN+U+rVV10 single point with band energies, 5 runs (24 atoms, 108 k-points, spin-polarised): from 46 s (bands at 12 k-points) to 4.4 min (bands at 320 k-points) on 16 vCPUs (Intel Xeon), summing to 13 min.", "BoltzTraP2, band interpolation and Boltzmann transport (24 atoms, 28 bands, 191 irreducible k-points): 13 s on 4 vCPUs (AMD EPYC).", "Together these used 3.6 vCPU-hours."]}}